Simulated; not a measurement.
{"formula": "CsAs3O8", "space_group": "C2/c", "property": "electric field gradients and quadrupole couplings", "method": {"name": "r²SCAN", "program": "dft", "known_error": "In our tests on 74 crystals, 83 quadrupole couplings of various elements lay typically 10% from the measured ones, and within 25% four times in five, though small ones can be far off."}, "notes": ["The gradients are for atoms at rest. Vzz is the tensor's principal value of largest size. A coupling is the size of eQVzz/h, for the isotope's tabulated quadrupole moment Q (Stone, IAEA, INDC(NDS)-0833, 2021). A site's number counts its element's sites in the structure's order.", "The remaining notes are on the crystal's structure and ground state.", "The gap in r²SCAN is typically 20 to 30% too narrow, by our tests."], "caution": "Some of these results are doubtful; see the notes after them.", "structure": {"cell": {"a": 8.566, "b": 11.747, "c": 7.625, "beta": 112.7}, "sites": [["Cs", "4e", 0, 0.0763, 0.25], ["As", "4e", 0, 0.4311, 0.25], ["As", "8f", 0.1222, 0.3267, 0.9284], ["O", "8f", 0.1038, 0.3244, 0.68], ["O", "8f", 0.1131, 0.3417, 0.1707], ["O", "8f", 0.1403, 0.4896, 0.9272], ["O", "8f", 0.1504, 0.1734, 0.9702]], "relaxed_in": "r²SCAN", "starting_structure": "a measured one from the Crystallography Open Database"}, "values": {"sites": {"Cs": {"Vzz_1e21_V_per_m2": 3.78, "asymmetry": 0.55, "isotope": "133Cs", "quadrupole_coupling_size_MHz": 0.313, "highest_NQR_line_MHz": 0.065}, "As1": {"Vzz_1e21_V_per_m2": 2.13, "asymmetry": 0.07, "Vzz_axis": "at 70° to its shortest bond (to O)", "isotope": "75As", "quadrupole_coupling_size_MHz": 16.0, "highest_NQR_line_MHz": 8.0}, "As2": {"Vzz_1e21_V_per_m2": -10.3, "asymmetry": 0.24, "Vzz_axis": "towards a neighbouring O", "isotope": "75As", "quadrupole_coupling_size_MHz": 77.8, "highest_NQR_line_MHz": 39.3}, "O1": {"Vzz_1e21_V_per_m2": -12.4, "asymmetry": 0.96, "isotope": "17O", "quadrupole_coupling_size_MHz": 7.65, "highest_NQR_line_MHz": 2.04}, "O2": {"Vzz_1e21_V_per_m2": 15.3, "asymmetry": 0.54, "isotope": "17O", "quadrupole_coupling_size_MHz": 9.47, "highest_NQR_line_MHz": 2.7}, "O3": {"Vzz_1e21_V_per_m2": 14.4, "asymmetry": 0.7, "isotope": "17O", "quadrupole_coupling_size_MHz": 8.92, "highest_NQR_line_MHz": 2.48}, "O4": {"Vzz_1e21_V_per_m2": -12.6, "asymmetry": 0.9, "isotope": "17O", "quadrupole_coupling_size_MHz": 7.81, "highest_NQR_line_MHz": 2.1}}}, "ground_state": {"method": "r²SCAN", "program": "dft", "energy_above_hull_meV_per_atom": 0, "magnetic_order": "none"}, "notes_on_the_results": {"notes": ["By Löwdin's projections, As1's p orbital along the axis of Vzz holds 0.63 electrons, and the two across it 0.66 each on average; As2's p orbital along the axis of Vzz holds 0.66 electrons, and the two across it 0.66 each on average. These counts move charge from anions to cations, so they compare only between sites with like neighbours, and to about 0.03 electron. In our tests an imbalance of under 0.2 electron followed the gradient poorly.", "Where the asymmetry is near 1, Vzz's sign and axis say little."]}, "run_times": {"this_property": ["r²SCAN single point with electric field gradients (24 atoms, 5×5×5 k-mesh): 11 s on 16 vCPUs (AMD EPYC).", "r²SCAN single point (24 atoms, 5×5×5 k-mesh): 16 s on 16 vCPUs (AMD EPYC).", "Together these used 7.2 vCPU-minutes."]}}